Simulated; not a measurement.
{"formula": "FeNiIr4Ga2", "space_group": "P4/mmm", "property": "plasma frequency and Fermi velocity", "method": {"name": "r²SCAN", "program": "The DFT code and BoltzTraP2 26.3.1", "known_error": "In our tests on 28 metals, its plasma frequencies missed the measured ones by 13% in the median and were mostly too high, most of all in the magnets Fe and FeSn, at 1.7 and 2.6 times the measured."}, "notes": ["BoltzTraP2 interpolated the bands from 1152 irreducible k-points. The sums over the Fermi surface are at 300 K, without spin–orbit coupling. The plasma frequency is Drude's, unscreened. All electrons are taken to have one mean free path λ, which isn't calculated. Correlations that make electrons heavier are left out.", "These are the figures of the magnetic order that is given, and can change much with that order.", "The remaining notes are on the crystal's structure and ground state.", "r²SCAN puts the magnetic metals Cr, Fe and Co too low in energy beside many of their compounds, so one that has been made can seem unstable, most of all where that element is among its competing phases.", "r²SCAN can give a metal moments that are too large, or that the real one lacks, and can choose the wrong order."], "values": {"plasma_frequency_eV": 4.49, "rms_fermi_velocity_1e5_m_per_s": 3.99, "resistivity_times_mean_free_path_1e-16_ohm_m2": 14.2, "lowest_plasma_frequency_eV": 4.3, "highest_plasma_frequency_eV": 4.59, "resistivity_times_mean_free_path_along_best_axis_1e-16_ohm_m2": 13.3, "resistivity_times_mean_free_path_along_worst_axis_1e-16_ohm_m2": 16.3, "spin_polarisation_of_current_percent": 63}, "structure": {"cell": {"a": 4.241, "c": 5.978}, "sites": [["Fe", "1a", 0, 0, 0], ["Ni", "1d", 0.5, 0.5, 0.5], ["Ir", "4i", 0, 0.5, 0.251], ["Ga", "1b", 0, 0, 0.5], ["Ga", "1c", 0.5, 0.5, 0]], "relaxed_in": "r²SCAN", "starting_structure": "a calculated one from the Open Quantum Materials Database"}, "ground_state": {"method": "r²SCAN", "program": "dft", "energy_above_hull_meV_per_atom": 8, "magnetic_order": "ferromagnetic"}, "notes_on_the_results": {"notes": ["The plasma frequency is 4.59 eV in the ab plane and 4.30 along c, with a root mean square of 4.49.", "The resistivity times λ is 13.3 × 10⁻¹⁶ Ω m² in the ab plane and 16.3 along c, with a harmonic mean of 14.2.", "The mean plasma frequency is 4.06 eV for the majority spin and 1.92 eV for the minority spin, which add in squares. In these sums the two spins have 0.12 and 0.53 states per eV and atom, with root-mean-square velocities of 8.41 and 1.89 × 10⁵ m/s. With one relaxation time, the current's spin polarisation is 63%, in favour of the majority spin."]}, "run_times": {"this_property": ["r²SCAN single point with band energies, 8 runs (8 atoms, 810 k-points, spin-polarised): from 11 s (bands at 75 k-points) to 26 s (bands at 320 k-points) on 16 vCPUs (AMD EPYC), summing to 2.7 min.", "BoltzTraP2, band interpolation and Boltzmann transport, 4 runs (8 atoms, 14 bands): from 21 s (450 irreducible k-points) to 31 s (1,152 irreducible k-points) on 4 vCPUs (Intel Xeon), summing to 96 s.", "Together these used 50 vCPU-minutes."]}}